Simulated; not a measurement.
{"formula": "RbBa2TeO6", "space_group": "P2_1/c", "property": "plasma frequency and Fermi velocity", "method": {"name": "r²SCAN", "program": "The DFT code and BoltzTraP2 26.3.1", "known_error": "In our tests on 28 metals, its plasma frequencies missed the measured ones by 13% in the median and were mostly too high, most of all in the magnets Fe and FeSn, at 1.7 and 2.6 times the measured."}, "notes": ["BoltzTraP2 interpolated the bands from 440 irreducible k-points. The sums over the Fermi surface are at 300 K, without spin–orbit coupling. The plasma frequency is Drude's, unscreened. All electrons are taken to have one mean free path λ, which isn't calculated. Correlations that make electrons heavier are left out.", "These are the figures of the magnetic order that is given, and can change much with that order.", "The remaining notes are on the crystal's structure and ground state.", "Without a U, r²SCAN can turn an insulating oxide or halide with moments into a metal.", "r²SCAN can give a metal moments that are too large, or that the real one lacks, and can choose the wrong order."], "caution": "Some of these results are doubtful; see the notes after them.", "values": {"plasma_frequency_eV": 0.42, "rms_fermi_velocity_1e5_m_per_s": 0.75, "resistivity_times_mean_free_path_1e-16_ohm_m2": 226, "lowest_plasma_frequency_eV": 0.34, "highest_plasma_frequency_eV": 0.45, "resistivity_times_mean_free_path_along_best_axis_1e-16_ohm_m2": 199, "resistivity_times_mean_free_path_along_worst_axis_1e-16_ohm_m2": 294, "spin_polarisation_of_current_percent": -100}, "structure": {"cell": {"a": 6.164, "b": 6.549, "c": 10.641, "beta": 124.12}, "sites": [["Rb", "2a", 0, 0, 0], ["Ba", "4e", 0.2266, 0.0505, 0.7429], ["Te", "2d", 0.5, 0, 0.5], ["O", "4e", 0.2067, 0.1562, 0.4647], ["O", "4e", 0.2813, 0.7427, 0.9286], ["O", "4e", 0.4, 0.0607, 0.2971]], "relaxed_in": "r²SCAN", "starting_structure": "a calculated one from the Alexandria database"}, "ground_state": {"method": "r²SCAN", "program": "dft", "energy_above_hull_meV_per_atom": 89, "magnetic_order": "ferromagnetic"}, "notes_on_the_results": {"notes": ["The plasma frequency is 0.34 eV at 9° from a and 0.45 across that direction, with a root mean square of 0.42.", "The resistivity times λ is 199 × 10⁻¹⁶ Ω m² along b, 207 at 8° from the normal to the ab plane and 294 at 8° from a, with a harmonic mean of 226.", "The mean plasma frequency is 0.00 eV for the majority spin and 0.42 eV for the minority spin, which add in squares. In these sums the two spins have 0.00 and 0.21 states per eV and atom. With one relaxation time, the current's spin polarisation is 100%, in favour of the minority spin.", "In this method it has few carriers, whose number rests on a slight overlap of the bands, so these figures are only rough."]}, "run_times": {"this_property": ["r²SCAN single point with band energies, 5 runs (20 atoms, 240 k-points, spin-polarised): from 80 s (bands at 440 k-points) to 2.0 min (bands at 168 k-points) on 16 vCPUs (Intel Xeon), summing to 9.0 min.", "BoltzTraP2, band interpolation and Boltzmann transport, 3 runs (20 atoms, 11 bands): from 2 s (74 irreducible k-points) to 5 s (440 irreducible k-points) on 4 vCPUs (AMD EPYC), summing to 10 s.", "Together these used 2.4 vCPU-hours."]}}